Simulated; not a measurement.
{"formula": "GdRu2B2", "space_group": "Fddd", "property": "electric field gradients and quadrupole couplings", "method": {"name": "r²SCAN", "program": "dft", "known_error": "In our tests on 74 crystals, none a known magnet or with a U, 83 quadrupole couplings lay typically 10% from the measured ones, but small ones can be far off, and in four salts with nearly degenerate d orbitals Fe's Mössbauer splittings were mostly 1.6 to 3 times too large."}, "notes": ["The gradients are for atoms at rest. Vzz is the tensor's principal value of largest size. A coupling is the size of eQVzz/h, for the isotope's tabulated quadrupole moment Q (Stone, IAEA, INDC(NDS)-0833, 2021).", "Spin–orbit coupling is left out, which can move the gradients at and beside Gd. In our tests it moved some heavy elements' by next to nothing, and Bi's in Bi₂Se₃ by over half.", "The gradient at Gd is less sure than the known error says: in our tests on three metals, Gd's was 0.4 to 1.6 times the measured one.", "The gradients are those of the magnetic state, whose order, uneven filling of the orbitals or slight distortion can give a site a gradient or an asymmetry that the structure's symmetry forbids. Where it makes a site's atoms differ, the largest is given. An NQR line leaves out the hyperfine field of that order, which would split it.", "The remaining notes are on the crystal's structure and ground state.", "r²SCAN can choose the wrong magnetic order in a metal."], "caution": "Some of these results are doubtful; see the notes after them.", "structure": {"origin_choice": 2, "cell": {"a": 6.58, "b": 8.953, "c": 9.785}, "sites": [["Gd", "8a", 0.125, 0.125, 0.125], ["Ru", "16g", 0.125, 0.125, 0.487], ["B", "16f", 0.125, 0.4382, 0.125]], "relaxed_in": "r²SCAN", "starting_structure": "a calculated one from the Materials Project"}, "values": {"sites": {"Gd": {"Vzz_1e21_V_per_m2": -9.0, "asymmetry": 0.53, "isotope": "155Gd", "quadrupole_coupling_size_MHz": 276, "highest_NQR_line_MHz": 145}, "Ru": {"Vzz_1e21_V_per_m2": 11.3, "asymmetry": 0.67, "isotope": "101Ru", "quadrupole_coupling_size_MHz": 125, "highest_NQR_line_MHz": 35.0}, "B": {"Vzz_1e21_V_per_m2": -1.19, "asymmetry": 0.62, "Vzz_axis": "at 17° to its shortest bond (to Ru)", "isotope": "11B", "quadrupole_coupling_size_MHz": 1.17, "highest_NQR_line_MHz": 0.62}}}, "ground_state": {"method": "r²SCAN", "program": "dft", "energy_above_hull_meV_per_atom": 0, "magnetic_order": "ferromagnetic", "kind_of_order_is_decided_in_this_method": false}, "notes_on_the_results": {"notes": ["By Löwdin's projections, B's p orbital along the axis of Vzz holds 0.91 electrons, and the two across it 0.80 each on average. These counts move charge from anions to cations, so they compare only between sites with like neighbours, and to about 0.03 electron. In our tests an imbalance of under 0.2 electron followed the gradient poorly.", "At Gd and Ru, a coarser mesh of k-points may change the gradient by up to a quarter, or by 0.04 × 10²¹ V/m² where it is small.", "The remaining notes are on the crystal's structure and ground state.", "The magnetic order is undecided, since the lowest states are too close to rank with confidence."]}, "run_times": {"this_property": ["r²SCAN single point with electric field gradients, 2 runs (10 atoms, spin-polarised): 57 s (1,372 k-points) and 92 s (2,916 k-points) on 16 vCPUs (AMD EPYC).", "r²SCAN single point (10 atoms, 720 k-points, spin-polarised): 46 s on 16 vCPUs (AMD EPYC).", "Together these used 52 vCPU-minutes."]}}